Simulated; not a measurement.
{"formula": "ScZr2Sn", "space_group": "Cmcm", "property": "electric field gradients and quadrupole couplings", "method": {"name": "r²SCAN", "program": "dft", "known_error": "In our tests on 74 crystals, 83 quadrupole couplings of various elements lay typically 10% from the measured ones, and within 25% four times in five, though small ones can be far off."}, "notes": ["The gradients are for atoms at rest. Vzz is the tensor's principal value of largest size. A coupling is the size of eQVzz/h, for the isotope's tabulated quadrupole moment Q (Stone, IAEA, INDC(NDS)-0833, 2021). A site's number counts its element's sites in the structure's order.", "Spin–orbit coupling is left out, which can move the gradients at and beside Sn. In our tests it moved some heavy elements' by next to nothing, and Bi's in Bi₂Se₃ by over half."], "caution": "Some of these results are doubtful; see the notes after them.", "values": {"sites": {"Sc": {"Vzz_1e21_V_per_m2": -2.21, "asymmetry": 0.03, "Vzz_axis": "along b (towards a neighbouring Sn)", "isotope": "45Sc", "quadrupole_coupling_size_MHz": 11.8, "highest_NQR_line_MHz": 2.52}, "Zr1": {"Vzz_1e21_V_per_m2": -4.96, "asymmetry": 0.52, "isotope": "91Zr", "quadrupole_coupling_size_MHz": 21.1, "highest_NQR_line_MHz": 6.04}, "Zr2": {"Vzz_1e21_V_per_m2": -4.09, "asymmetry": 0.47, "isotope": "91Zr", "quadrupole_coupling_size_MHz": 17.4, "highest_NQR_line_MHz": 5.02}, "Sn": {"Vzz_1e21_V_per_m2": -4.47, "asymmetry": 0.17}}}, "structure": {"cell": {"a": 4.286, "b": 20.721, "c": 4.294}, "sites": [["Sc", "4c", 0, 0.1896, 0.25], ["Zr", "4c", 0, 0.5556, 0.25], ["Zr", "4c", 0, 0.9421, 0.25], ["Sn", "4c", 0, 0.3331, 0.25]], "relaxed_in": "r²SCAN", "starting_structure": "a calculated one from the Alexandria database"}, "ground_state": {"method": "r²SCAN", "program": "dft", "energy_above_hull_meV_per_atom": 10, "magnetic_order": "none"}, "notes_on_the_results": {"notes": ["At Zr1, Zr2 and Sn, a coarser mesh of k-points may change the gradient by up to a quarter, or by 0.04 × 10²¹ V/m² where it is small."]}, "run_times": {"this_property": ["r²SCAN single point with electric field gradients, 2 runs (8 atoms): 12 s (990 k-points) and 16 s (2,160 k-points) on 16 vCPUs (AMD EPYC)."]}}